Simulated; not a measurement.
{"formula": "In2SeS2", "space_group": "P-3m1", "property": "Seebeck coefficient against doping and temperature", "of": {"carriers": "electrons"}, "method": {"name": "Boltzmann equation at a constant relaxation time, on HSE06's bands with spin–orbit coupling, as our own script fitted them to its levels and r²SCAN's", "program": "The DFT code and BoltzTraP2 26.3.1", "known_error": "In our tests on 16 doped crystals with gaps under 1 eV in r²SCAN, it missed 66 measured coefficients by 20 μV/K in the median, and nine in ten by under 70."}, "notes": ["BoltzTraP2 interpolated the bands from 484 k-points that symmetry leaves distinct, and misses further points near the edges by about 3 meV.", "Each mass is that of one parabolic band with as many electrons and the same conductivity or Seebeck coefficient. Those are of the electrons alone, and count the undoped crystal's own among them.", "The values without an axis are for grains of all orientations side by side.", "While one sign of carrier conducts, the coefficient depends on how the relaxation time changes with energy, and not on its length. The second set of values has scattering in proportion to the density of states, which in doped crystals missed measurements by more, nearly always falling short, and sometimes had the wrong sign.", "The highest power factor is sought among the dopings of 10¹⁷ to 10²¹ per cm³ that give the coefficient the carriers' own sign, and leave the Fermi level within 0.5 eV of the gap.", "Doping only moves the Fermi level in the static crystal's bands, which is crude at 10²¹ per cm³. Phonon drag and polarons are left out, and whether the crystal can be so doped or so heated isn't calculated."], "caution": "Some of these results are doubtful; see the notes after them.", "structure": {"cell": {"a": 3.854, "c": 9.186}, "sites": [["In", "2d", "1/3", "2/3", 0.2049], ["Se", "1a", 0, 0, 0], ["S", "2d", "1/3", "2/3", 0.6649]], "relaxed_in": "r²SCAN+rVV10", "starting_structure": "a calculated one from the Alexandria database"}, "values": {"net_doping_per_cm3": [1e+18, 1e+19, 1e+20, 1e+21], "seebeck_coefficient_microvolt_per_K": {"300 K": [-426, -233, -81, null], "600 K": [-517, -321, -143, -42], "900 K": [-520, -375, -189, -61]}, "seebeck_coefficient_with_scattering_by_density_of_states_microvolt_per_K": {"300 K": [-375, -187, -51, null], "600 K": [-465, -270, -99, -17], "900 K": [-503, -320, -137, -29]}, "seebeck_coefficient_by_axis_microvolt_per_K": {"a": {"300 K": [-426, -234, -82, null], "600 K": [-519, -323, -145, -47], "900 K": [-537, -378, -193, -67]}, "c": {"300 K": [-424, -232, -78, null], "600 K": [-512, -315, -136, -13], "900 K": [-460, -362, -175, -25]}}, "conductivity_over_relaxation_time_1e18_per_ohm_m_s": {"300 K": [0.11, 1.1, 10, null], "600 K": [0.1, 1.0, 9.9, 76], "900 K": [0.12, 0.98, 9.5, 75]}, "conductivity_over_relaxation_time_by_axis_1e18_per_ohm_m_s": {"a": {"300 K": [0.13, 1.3, 12, null], "600 K": [0.12, 1.2, 12, 98], "900 K": [0.14, 1.2, 11, 97]}, "c": {"300 K": [0.072, 0.71, 6.5, null], "600 K": [0.067, 0.66, 6.2, 32], "900 K": [0.075, 0.61, 5.7, 30]}}, "undoped_seebeck_coefficient_microvolt_per_K": {"600 K": -571, "900 K": -388}, "undoped_seebeck_coefficient_with_scattering_by_density_of_states_microvolt_per_K": {"600 K": -860, "900 K": -577}, "undoped_seebeck_coefficient_by_axis_microvolt_per_K": {"a": {"600 K": -699, "900 K": -468}, "c": {"600 K": -220, "900 K": -151}}, "undoped_conductivity_over_relaxation_time_1e18_per_ohm_m_s": {"600 K": 0.001, "900 K": 0.05}, "undoped_conductivity_over_relaxation_time_by_axis_1e18_per_ohm_m_s": {"a": {"600 K": 0.0011, "900 K": 0.056}, "c": {"600 K": 0.00083, "900 K": 0.038}}, "undoped_carriers_of_each_sign_per_cm3": {"600 K": 8300000000000000.0, "900 K": 4.2e+17}, "fermi_level_above_the_conduction_band_bottom_eV": {"300 K": [-0.06, 0.0, 0.12, null], "600 K": [-0.18, -0.06, 0.1, 0.5], "900 K": [-0.31, -0.14, 0.07, 0.49]}, "conductivity_mass_in_electron_masses": {"300 K": [0.26, 0.26, 0.28, null], "600 K": [0.27, 0.27, 0.28, 0.37], "900 K": [0.29, 0.29, 0.3, 0.38]}, "seebeck_mass_in_electron_masses": {"300 K": [0.59, 0.59, 0.61, null], "600 K": [0.6, 0.6, 0.61, 0.71], "900 K": [0.62, 0.62, 0.63, 0.69]}, "highest_power_factor_over_relaxation_time_1e10_W_per_m_K2_s": {"300 K": 7.4, "600 K": 20, "900 K": 37}, "doping_at_that_power_factor_per_cm3": {"300 K": 4e+19, "600 K": 1e+20, "900 K": 2e+20}, "seebeck_coefficient_at_that_power_factor_microvolt_per_K": {"300 K": -132, "600 K": -133, "900 K": -134}, "gap_of_these_bands_eV": 1.02}, "ground_state": {"method": "r²SCAN+rVV10", "program": "dft", "energy_above_hull_meV_per_atom": 35, "magnetic_order": "none"}, "notes_on_the_results": {"notes": ["The bands are r²SCAN's, corrected by a fit to HSE06's own levels at 65 k-points. Near the edges the fit misses a point that is left out of it by about 10 meV, on average.", "The bands have a gap of 1.02 eV, against a gap of 0.66 eV in r²SCAN with spin–orbit coupling.", "Within 0.3 eV of their bottom, the conduction bands have minima at M (3 valleys). Valleys with a barrier of under 15 meV between them count as one.", "The undoped crystal's own electrons and holes change the coefficient by 10 μV/K or more up to 10¹⁸ per cm³ at 900 K, and the second set's often at heavier doping and lower temperature too. Those values hang on the gap, and on giving electrons and holes the same relaxation time.", "The undoped values hang on the gap, and the coefficient above all on the assumption that electrons and holes have the same relaxation time. At 600 K they hold only for a perfect crystal, since a real one's defects can outnumber so few carriers. At 600 K the coefficient can be tens of μV/K off, since the sums count no state over 18 kT from the Fermi level. At 300 K the gap is too wide for the sums to give them.", "A null Seebeck coefficient at one doping is where the Fermi level would lie over 0.5 eV beyond the gap, which wasn't calculated.", "The remaining notes are on the crystal's structure and ground state.", "The crystal's relaxation moved far from the starting structure.", "The crystal's relaxation began in space group C2/m with 10 atoms in the primitive cell, and ended within 0.03 Å of the higher symmetry of space group P-3m1.", "At its size, the gap in r²SCAN+rVV10 is typically 20 to 40% too narrow, by our tests, and can be under half the real one."]}, "run_times": {"this_property": ["r²SCAN single point, 2 runs (5 atoms): 6 s (72 k-points) and 8 s (400 k-points) on 4 vCPUs (AMD EPYC).", "r²SCAN single point with band energies, 4 runs (5 atoms, 243 k-points): from 6 s (bands at 26 k-points) to 8 s (bands at 140 k-points) on 4 vCPUs (AMD EPYC), summing to 27 s.", "r²SCAN+SOC single point with band energies, 4 runs (5 atoms, 243 k-points): from 5 s (bands at 50 k-points) to 10 s (bands at 223 k-points) on 16 vCPUs (AMD EPYC), summing to 30 s.", "r²SCAN+SOC single point with band energies, 3 runs (5 atoms, 243 k-points): from 9 s (bands at 8 k-points) to 25 s (bands at 13 k-points) on 4 vCPUs (Intel Xeon), summing to 57 s.", "Gaussian-process model of a hybrid's correction to the bands, 4 runs: 2 s each on 4 vCPUs (AMD EPYC), summing to 8 s.", "HSE06+SOC single point with band energies, 3 runs (5 atoms, 81 k-points, light settings): from 30 s to 65 s (both of those: bands at 16 k-points) on 16 vCPUs, summing to 2.1 min.", "BoltzTraP2, band interpolation and Boltzmann transport (5 atoms, 8 bands, 484 irreducible k-points): 41 s on 4 vCPUs (AMD EPYC).", "BoltzTraP2, band interpolation and search for valleys (5 atoms, 8 bands, 484 irreducible k-points): 34 s on 4 vCPUs (AMD EPYC).", "Together these used 54 vCPU-minutes."]}}